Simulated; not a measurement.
{"formula": "CrGeON", "space_group": "Pmc2_1", "property": "band gap and magnetic moments under pressure", "method": {"name": "r²SCAN, from cells of slightly less and more volume with the shape and atoms relaxed, at 0 K", "program": "dft", "known_error": "In our tests of r²SCAN on nine mostly stiff crystals without moments, the gap's dE/d ln V was on average 1.0 eV from the measured one and its dE/dP 7 meV per GPa, though a soft crystal's error per GPa can be many times that, and those tests say nothing of a magnet's slopes."}, "notes": ["The remaining notes are on the crystal's structure and ground state.", "r²SCAN can choose the wrong magnetic order, or give one to a crystal that really has none."], "caution": "Some of these results are doubtful; see the notes after them.", "values": {"gap_slope_with_pressure_meV_per_GPa": null, "gap_slope_with_log_volume_eV": null, "least_direct_gap_slope_with_log_volume_eV": null, "log_moment_slope_with_log_volume": 0.18, "hydrostatic_bulk_modulus_GPa": 33.7}, "structure": {"cell": {"a": 3.028, "b": 7.076, "c": 5.067}, "sites": [["Cr", "2a", 0, 0.0302, 0], ["Ge", "2b", 0.5, 0.3608, 0.3675], ["O", "2b", 0.5, 0.416, 0.7098], ["N", "2a", 0, 0.2245, 0.2941]], "relaxed_in": "r²SCAN", "starting_structure": "a calculated one from the Open Quantum Materials Database"}, "ground_state": {"method": "r²SCAN", "program": "dft", "energy_above_hull_meV_per_atom": 569, "band_gap_eV": 0.9, "magnetic_order": "antiferromagnetic"}, "notes_on_the_results": {"notes": ["With 2% less and more volume (steps of 0.02 in ln V), and the shape and atoms relaxed, in the same magnetic order, the pressure changes by +0.55 and −0.80 GPa, which is a bulk modulus of 33.7 GPa. Each 1% of volume changes a by 0.07%, b by 0.53% and c by 0.40%.", "The r²SCAN gap changes by +84 meV when squeezed and by −73 meV when stretched. Those make no single slope. The squeezed side alone gives a dE/d ln V of −4.20 eV and the stretched side −3.64, and neither counts as a result.", "The least direct gap changes by +90 meV when squeezed and by −76 meV when stretched. Those make no single slope. The squeezed side alone gives a dE/d ln V of −4.51 eV and the stretched side −3.82, and neither counts as a result.", "The integral of the spin density's size, which is 0.99 μB per atom, changes by −0.32% when squeezed and by +0.40% when stretched, so d ln m/d ln V is 0.18.", "The remaining notes are on the crystal's structure and ground state.", "The crystal's relaxation moved far from the starting structure.", "Without a U, the gap in r²SCAN of a compound with moments on an open d shell can be several times too narrow."]}, "run_times": {"this_property": ["r²SCAN relaxation in a fixed cell, 8 runs (16 atoms, 180 k-points, spin-polarised): from 22 s (3 steps) to 42 s (5 steps) on 16 vCPUs, summing to 3.8 min.", "r²SCAN single point with band energies, 3 runs (16 atoms, 180 k-points, spin-polarised): from 17 s (bands at 39 k-points) to 18 s (bands at 40 k-points) on 16 vCPUs (AMD EPYC), summing to 53 s.", "Together these used 75 vCPU-minutes."]}}